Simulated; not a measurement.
{"formula": "Nb2FeRu5B2", "space_group": "P4/mbm", "property": "Bader charges", "method": {"name": "r²SCAN, with Bader's analysis of the density", "program": "our DFT code", "known_error": "In our tests on over 100 crystals, our DFT code's and VASP's mean charges of an element differed by 0.01 e in the median, and by about 0.3 e at most, in perchlorates, where our DFT code's match a calculation with all the electrons."}, "notes": ["Sites are numbered by element in the order of the structure's list, and are given only where an element's atoms differ by 0.05 e or more.", "A Bader charge is not an oxidation state: in a salt it's usually smaller, and in an alloy it also counts how the atoms share the space.", "Our own script averages the atoms' charges, and gives any maximum of the density on a bond between two like atoms of a non-metal or metalloid to those atoms.", "Electrons between the atoms, as in an electride, count as an atom's unless the density has a maximum there.", "The remaining notes are on the crystal's structure and ground state.", "r²SCAN can give a metal moments that are too large, or that the real one lacks, and can choose the wrong order."], "structure": {"cell": {"a": 9.225, "c": 2.984}, "sites": [["Nb", "4g", 0.1764, 0.6764, 0], ["Fe", "2a", 0, 0, 0], ["Ru", "2c", 0, 0.5, 0.5], ["Ru", "8j", 0.0713, 0.2141, 0.5], ["B", "4g", 0.3752, 0.8752, 0]], "relaxed_in": "r²SCAN", "starting_structure": "a calculated one from the Alexandria database"}, "values": {"mean_charges_e": {"Nb": 1.39, "Fe": 0.48, "Ru": -0.54, "B": -0.29}, "charges_of_unlike_sites_e": {"Ru1": -0.45, "Ru2": -0.56}, "mean_basin_volumes_Å3": {"Nb": 12.6, "Fe": 10.5, "Ru": 15.4, "B": 7.2}}, "ground_state": {"method": "r²SCAN", "program": "our DFT code", "energy_above_hull_meV_per_atom": 0, "magnetic_order": "antiferromagnetic"}, "run_times": {"this_property": ["Our DFT code, r²SCAN single point with Bader charges (20 atoms, 352 k-points, spin-polarised): 79 s on 16 vCPUs (Intel Xeon)."]}}